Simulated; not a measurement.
{"series": "Ions by the loss of X from SbClX2, in the gas", "what_changes": "the ligand X", "about": "These values are gathered from the members' own records, and the series may have further members that aren't given here. A pair of members is compared in the methods that have both. The methods disagree on it if two put it in opposite orders, each by more than any stated margin, and it's otherwise too close to tell if one is within that margin. Signs are counted likewise. A percentage is null where the mean size is within the margin. Agreement between methods doesn't show that they're right.", "quantities": [{"quantity": "the threshold at 0 K of dissociative attachment, with the electron on what is lost, in eV", "methods_and_checks": ["A threshold is the least energy that an electron has to bring for the parts at rest, with no barrier or resonance calculated, and a negative one means that the step gives out energy. Single points in PySCF, in a triple-zeta basis with diffuse functions (quadruple zeta for CCSD(T)), on ωB97X-D3(BJ) structures, with a shared spin–orbit shift and, unless the value is vertical, zero-point energy. A member may never have been made. Each ion has the lowest form that any start reached. Other isomers weren't searched for, and may lie lower. Thresholds of attachment aren't checked against measurements."], "members": [{"member": "e⁻ + SbH2Cl → SbHCl + H⁻ (X = H)", "ωB97M-V": 1.91, "PBE0-D3(BJ)": 2.02, "r²SCAN-D4": 1.94, "B2GP-PLYP-D3(BJ)": 2.1, "CCSD(T)": 1.97}, {"member": "e⁻ + SbF2Cl → SbFCl + F⁻ (X = F)", "ωB97M-V": 1.43, "PBE0-D3(BJ)": 1.43, "r²SCAN-D4": 1.52, "B2GP-PLYP-D3(BJ)": 1.41, "CCSD(T)": 1.53}, {"member": "e⁻ + SbClBr2 → SbClBr + Br⁻ (X = Br)", "ωB97M-V": -0.57, "PBE0-D3(BJ)": -0.47, "r²SCAN-D4": -0.5, "B2GP-PLYP-D3(BJ)": -0.47, "CCSD(T)": -0.52}], "agreement": {"margin": 0.05, "all methods": {"on_each_member's_sign": {"agree": 3, "disagree": 0}, "on_each_pair's_order": {"agree": 3, "disagree": 0}}, "PBE0-D3(BJ) against ωB97M-V": {"on_each_member's_sign": {"agree": 3, "disagree": 0}, "on_each_pair's_order": {"agree": 3, "disagree": 0}, "mean_difference": 0.07, "mean_absolute_difference_as_percent_of_the_mean_size": 5.4, "mean_absolute_difference_in_changes_between_members_as_percent_of_their_mean_size": 4.4}, "r²SCAN-D4 against ωB97M-V": {"on_each_member's_sign": {"agree": 3, "disagree": 0}, "on_each_pair's_order": {"agree": 3, "disagree": 0}, "mean_difference": 0.0633, "mean_absolute_difference_as_percent_of_the_mean_size": 4.9, "mean_absolute_difference_in_changes_between_members_as_percent_of_their_mean_size": 2.4}, "B2GP-PLYP-D3(BJ) against ωB97M-V": {"on_each_member's_sign": {"agree": 3, "disagree": 0}, "on_each_pair's_order": {"agree": 3, "disagree": 0}, "mean_difference": 0.09, "mean_absolute_difference_as_percent_of_the_mean_size": 7.9, "mean_absolute_difference_in_changes_between_members_as_percent_of_their_mean_size": 8.5}, "CCSD(T) against ωB97M-V": {"on_each_member's_sign": {"agree": 3, "disagree": 0}, "on_each_pair's_order": {"agree": 3, "disagree": 0}, "mean_difference": 0.07, "mean_absolute_difference_as_percent_of_the_mean_size": 5.4, "mean_absolute_difference_in_changes_between_members_as_percent_of_their_mean_size": 2.0}}}, {"quantity": "the threshold at 0 K of dissociative ionisation, in eV", "methods_and_checks": ["A threshold is the least energy that an electron has to bring for the parts at rest, with no barrier or resonance calculated, and a negative one means that the step gives out energy. Single points in PySCF, in a triple-zeta basis with diffuse functions (quadruple zeta for CCSD(T)), on ωB97X-D3(BJ) structures, with a shared spin–orbit shift and, unless the value is vertical, zero-point energy. A member may never have been made. Each ion has the lowest form that any start reached. Other isomers weren't searched for, and may lie lower. The check that follows covers only the members that are marked as within it. On 16 measured thresholds of dissociative ionisation (of halomethanes, three hydrides and three carbonyls), ωB97M-V is off by a mean of 0.25 eV (2.1%), which passes the limit of 3% that was set beforehand, as do its trends."], "members": [{"member": "e⁻ + SbH2Cl → SbHCl⁺ + H + 2 e⁻ (X = H)", "ωB97M-V": 11.14, "PBE0-D3(BJ)": 11.11, "r²SCAN-D4": 11.19, "B2GP-PLYP-D3(BJ)": 11.04, "CCSD(T)": 11.12}, {"member": "e⁻ + SbF2Cl → SbFCl⁺ + F + 2 e⁻ (X = F)", "ωB97M-V": 13.23, "PBE0-D3(BJ)": 13.14, "r²SCAN-D4": 13.29, "B2GP-PLYP-D3(BJ)": 13.19, "CCSD(T)": 13.28}, {"member": "e⁻ + SbClBr2 → SbClBr⁺ + Br + 2 e⁻ (X = Br)", "ωB97M-V": 10.9, "PBE0-D3(BJ)": 11.01, "r²SCAN-D4": 11.03, "B2GP-PLYP-D3(BJ)": 10.93, "CCSD(T)": 10.91}], "agreement": {"margin": 0.05, "all methods": {"on_each_member's_sign": {"agree": 3, "disagree": 0}, "on_each_pair's_order": {"agree": 3, "disagree": 0}}, "PBE0-D3(BJ) against ωB97M-V": {"on_each_member's_sign": {"agree": 3, "disagree": 0}, "on_each_pair's_order": {"agree": 3, "disagree": 0}, "mean_difference": -0.00333, "mean_absolute_difference_as_percent_of_the_mean_size": 0.7, "mean_absolute_difference_in_changes_between_members_as_percent_of_their_mean_size": 8.6}, "r²SCAN-D4 against ωB97M-V": {"on_each_member's_sign": {"agree": 3, "disagree": 0}, "on_each_pair's_order": {"agree": 3, "disagree": 0}, "mean_difference": 0.08, "mean_absolute_difference_as_percent_of_the_mean_size": 0.7, "mean_absolute_difference_in_changes_between_members_as_percent_of_their_mean_size": 3.4}, "B2GP-PLYP-D3(BJ) against ωB97M-V": {"on_each_member's_sign": {"agree": 3, "disagree": 0}, "on_each_pair's_order": {"agree": 3, "disagree": 0}, "mean_difference": -0.0367, "mean_absolute_difference_as_percent_of_the_mean_size": 0.5, "mean_absolute_difference_in_changes_between_members_as_percent_of_their_mean_size": 5.6}, "CCSD(T) against ωB97M-V": {"on_each_member's_sign": {"agree": 3, "disagree": 0}, "on_each_pair's_order": {"agree": 3, "disagree": 0}, "mean_difference": 0.0133, "mean_absolute_difference_as_percent_of_the_mean_size": 0.2, "mean_absolute_difference_in_changes_between_members_as_percent_of_their_mean_size": 3.0}}}, {"quantity": "the threshold at 0 K of dissociative attachment, with the electron on what remains, in eV", "methods_and_checks": ["A threshold is the least energy that an electron has to bring for the parts at rest, with no barrier or resonance calculated, and a negative one means that the step gives out energy. Single points in PySCF, in a triple-zeta basis with diffuse functions (quadruple zeta for CCSD(T)), on ωB97X-D3(BJ) structures, with a shared spin–orbit shift and, unless the value is vertical, zero-point energy. A member may never have been made. Each ion has the lowest form that any start reached. Other isomers weren't searched for, and may lie lower. Thresholds of attachment aren't checked against measurements."], "members": [{"member": "e⁻ + SbH2Cl → SbHCl⁻ + H (X = H)", "ωB97M-V": 1.03, "PBE0-D3(BJ)": 1.02, "r²SCAN-D4": 1.08, "B2GP-PLYP-D3(BJ)": 1.03, "CCSD(T)": 1.04}, {"member": "e⁻ + SbF2Cl → SbFCl⁻ + F (X = F)", "note": "The methods disagree on the spin of SbFCl⁻: the triplet is lower in r²SCAN-D4, by up to 0.03 eV. The relaxed SbFCl⁻ is taken as the singlet in every method.", "ωB97M-V": 3.1, "PBE0-D3(BJ)": 3.08, "r²SCAN-D4": 3.29, "B2GP-PLYP-D3(BJ)": 3.17, "CCSD(T)": 3.22}, {"member": "e⁻ + SbClBr2 → SbClBr⁻ + Br (X = Br)", "note": "The methods disagree on the spin of SbClBr⁻: the singlet is lower in ωB97M-V, by up to 0.05 eV. The relaxed SbClBr⁻ is taken as the triplet in every method.", "ωB97M-V": 0.78, "PBE0-D3(BJ)": 0.89, "r²SCAN-D4": 0.91, "B2GP-PLYP-D3(BJ)": 0.88, "CCSD(T)": 0.83}], "agreement": {"margin": 0.05, "all methods": {"on_each_member's_sign": {"agree": 3, "disagree": 0}, "on_each_pair's_order": {"agree": 3, "disagree": 0}}, "PBE0-D3(BJ) against ωB97M-V": {"on_each_member's_sign": {"agree": 3, "disagree": 0}, "on_each_pair's_order": {"agree": 3, "disagree": 0}, "mean_difference": 0.0267, "mean_absolute_difference_as_percent_of_the_mean_size": 2.9, "mean_absolute_difference_in_changes_between_members_as_percent_of_their_mean_size": 5.6}, "r²SCAN-D4 against ωB97M-V": {"on_each_member's_sign": {"agree": 3, "disagree": 0}, "on_each_pair's_order": {"agree": 3, "disagree": 0}, "mean_difference": 0.123, "mean_absolute_difference_as_percent_of_the_mean_size": 7.5, "mean_absolute_difference_in_changes_between_members_as_percent_of_their_mean_size": 6.0}, "B2GP-PLYP-D3(BJ) against ωB97M-V": {"on_each_member's_sign": {"agree": 3, "disagree": 0}, "on_each_pair's_order": {"agree": 3, "disagree": 0}, "mean_difference": 0.0567, "mean_absolute_difference_as_percent_of_the_mean_size": 3.5, "mean_absolute_difference_in_changes_between_members_as_percent_of_their_mean_size": 4.3}, "CCSD(T) against ωB97M-V": {"on_each_member's_sign": {"agree": 3, "disagree": 0}, "on_each_pair's_order": {"agree": 3, "disagree": 0}, "mean_difference": 0.06, "mean_absolute_difference_as_percent_of_the_mean_size": 3.7, "mean_absolute_difference_in_changes_between_members_as_percent_of_their_mean_size": 4.7}}}]}